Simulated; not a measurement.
{"formula": "YScAg4", "space_group": "P4/mmm", "property": "optical response and colour of a metal", "method": {"name": "r²SCAN", "program": "dft", "known_error": "In our tests on 21 metals, its reflectance near 633 nm missed the measured one by 4 percentage points in the median, but by 19 to 28 in copper, TiN and AuAl₂, and in an earlier test by 38 in VN."}, "notes": ["The spectrum is that of independent particles, without local fields or spin–orbit coupling. The free electrons' damping isn't calculated, but taken as 0.1 eV. The transitions between bands are smeared by 0.1 eV, and their lifetimes, which would smooth peaks and dips, are left out.", "A reflectance is a flat surface's at normal incidence, and the colour is that of its mirror reflection in daylight. They and ε are means over polarisations. The film is free-standing and has that mean ε, and the sunlight is AM1.5G. The sphere is far smaller than the wavelength, and a value for a range is a mean over photon energy. The dip is the lowest clear local minimum from 390 to 750 nm, and its place is only rough.", "r²SCAN puts the filled d bands of Ag too high, so any transitions from them begin too low, in a true metal by some tenths of an eV.", "The lowest plasmon is taken as the first energy at which ε₁ rises through zero with an ε₂ under 2, or under 5 if that zero is sharp. The strongest peak of energy loss can lie far higher. Over 8 eV ε₁ often grazes zero, so the plasmon can be many eV wide, and another zero could have counted. Its energy hasn't been tested against measurement."], "values": {"unscreened_plasma_energy_of_free_electrons_eV": 4.27, "least_unscreened_plasma_energy_over_polarisations_eV": 3.86, "polarisation_of_plasmon_and_onset": "across c", "lowest_plasmon_eV": 10.4, "interband_onset_eV": null, "reflectance_percent": {"450 nm": 46, "550 nm": 52, "633 nm": 50, "650 nm": 51}, "permittivity_at_633_nm": {"ε1": 1.7, "ε2": 18}, "dip_in_reflectance": {"wavelength_nm": 390, "reflectance_percent": 36}, "interband_ε2": {"0.5 eV": 15, "0.75 eV": 13, "1 eV": 16, "1.25 eV": 21, "1.5 eV": 17, "2 eV": 18, "3 eV": 7.9, "5 eV": 6.0}, "colour_CIELAB": {"L*": 77, "a*": -5, "b*": 6, "C*": 8}, "sunlight_absorbed_by_an_opaque_piece_percent": 48, "daylight_through_a_10_nm_film_percent": 26, "width_of_hyperbolic_range_eV": 0.0, "absorption_of_a_small_sphere_in_water_um2_per_um3": {"400 to 700 nm": 21, "700 to 1350 nm": 6.9}, "mean_interband_ε2_from_800_to_2500_nm": 16}, "structure": {"cell": {"a": 3.617, "c": 9.122}, "sites": [["Y", "1a", 0, 0, 0], ["Sc", "1d", 0.5, 0.5, 0.5], ["Ag", "2g", 0, 0, 0.34], ["Ag", "2h", 0.5, 0.5, 0.1813]], "relaxed_in": "r²SCAN", "starting_structure": "a calculated one from the Open Quantum Materials Database"}, "ground_state": {"method": "r²SCAN", "program": "dft", "energy_above_hull_meV_per_atom": 10, "magnetic_order": "none"}, "notes_on_the_results": {"notes": ["The free electrons' plasma energy is 4.27 eV (4.5 across c and 3.9 along c). The plasmon is given for light polarised across c, where the crystal conducts best. That polarisation's ε₁ first rises through zero at 1.00 eV, but with an ε₂ of 19 that is too damped to count as a plasmon. The lowest zero that is sharp, or has little loss, is the plasmon at 10.40 eV. By axis, the lowest plasmons are: none under 8 eV (a zero at 1.00 eV is too damped) across c and 6.73 eV (a zero at 0.86 eV is too damped) along c.", "Up to 8 eV, the mean ε₂ of the transitions between bands has local peaks of 22 at 1.2 eV, 11 at 3.9 eV and 7.1 at 5.9 eV. For light polarised across c, the ε₂ of the transitions between bands is already over 1 at 0.3 eV, the lowest energy that is looked at, so no onset is given. A clear window, in which it stays under 1 just above the plasmon, is looked for only where the plasmon lies under 5 eV.", "At 633 nm, depending on the polarisation, it reflects 49% across c and 53% along c, a contrast of 4 points.", "The absorption of a small sphere of it in water has no strong, clear peak between 0.5 and 5 eV, but rises to 76 μm² per μm³ by 5 eV. The sphere's plasmon needs ε₁ near −3.5 and a small ε₂.", "From 3.90 eV to 4.40 eV, ε₁ is negative for one polarisation and positive for another, and that is the widest of several such stretches. But to count as hyperbolic it has to be larger in size than ε₂ in both, and no such range is 0.05 eV wide. Within that stretch it comes nearest at 4.10 eV, where ε is −1.8 + 9.8i across c and 1.7 + 9.1i along c."]}, "run_times": {"this_property": ["r²SCAN single point with independent-particle optics (6 atoms, 486 k-points, 95 bands, k·p interpolation between the k-points): 45 s on 4 vCPUs (AMD EPYC)."]}}